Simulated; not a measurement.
{"formula": "BaCuSi2As3", "space_group": "Pnma", "property": "effective masses", "method": {"name": "r²SCAN without spin–orbit coupling or phonons, as the bare bands' conductivity masses, averaged over each edge's carriers at 300 K", "program": "The DFT code and BoltzTraP2 26.3.1", "known_error": "In our tests against HSE06 with spin–orbit coupling, r²SCAN's mean masses were 8% off for the electrons of 12 semiconductors and 13% off for the holes of nine, which were mostly too light."}, "notes": ["A carrier's mass is the harmonic mean over directions.", "The distance to the next band is the least at one k-point, among the states within 0.1 eV of the edge.", "Coordinates of k are in the reciprocal axes of the conventional cell."], "structure": {"cell": {"a": 13.529, "b": 10.498, "c": 4.562}, "sites": [["Ba", "4c", 0.247, 0.25, 0.0009], ["Cu", "4c", 0.0378, 0.25, 0.5584], ["Si", "8d", 0.0151, 0.5604, 0.7886], ["As", "4c", 0.4275, 0.25, 0.5129], ["As", "8d", 0.1325, 0.0513, 0.4984]], "relaxed_in": "r²SCAN", "starting_structure": "a calculated one from the Open Quantum Materials Database"}, "values": {"electron_mass_mₑ": 0.32, "electron_masses_by_direction_mₑ": {"along c": 0.23, "along b": 0.32, "along a": 0.54}, "electron_density_of_states_mass_mₑ": 0.32, "effective_density_of_conduction_states_at_300_K_per_cm3": 4.5e+18, "conduction_bottom_at": "Γ", "distance_to_the_next_conduction_band_eV": 0.31, "hole_mass_mₑ": 0.83, "hole_masses_by_direction_mₑ": {"along c": 0.52, "along a": 1.0, "along b": 1.4}, "hole_density_of_states_mass_mₑ": 2.7, "effective_density_of_valence_states_at_300_K_per_cm3": 1.1e+20, "valence_top_at": "near k = (0.11, 0, 0.38)", "distance_to_the_next_valence_band_eV": 0.0}, "ground_state": {"method": "r²SCAN", "program": "dft", "energy_above_hull_meV_per_atom": 2, "magnetic_order": "none"}, "notes_on_the_results": {"notes": ["The remaining notes are on the crystal's structure and ground state.", "At its size, the gap in r²SCAN is typically 20 to 40% too narrow, by our tests, and can be under half the real one."]}, "run_times": {"this_property": ["r²SCAN single point with band energies, 6 runs (28 atoms, 40 k-points): from 29 s (bands at 24 k-points) to 1.9 min (bands at 320 k-points) on 16 vCPUs (Intel Xeon), summing to 8.9 min.", "r²SCAN single point with band energies (28 atoms, 40 k-points, bands at 1 k-point): 45 s on 4 vCPUs (Intel Xeon).", "BoltzTraP2, band interpolation and Boltzmann transport (28 atoms, 6 bands, 634 irreducible k-points): 8 s on 4 vCPUs (AMD EPYC).", "Together these used 2.4 vCPU-hours."]}}